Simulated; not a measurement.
{"material": "amorphous Al₀.₉Ca₀.₁O₁.₄₅ on 4H-SiC", "family": "amorphous insulators on GaN and silicon carbide", "design": {"channel": "4H-SiC", "host": "Al", "guest": "Ca", "share": 0.1, "nitrogen": 0}, "what": "one cell of amorphous Al₀.₉Ca₀.₁O₁.₄₅", "formula": "Al46Ca5O74", "method": "Quenched from the melt with the learned potential PET-MAD, which also gave the vibrations, and relaxed with its cell in r²SCAN (our DFT code). The gap with vibrations is from one snapshot, so its difference from the gap at rest is noisy. A gap is at Γ. It passes over one filled level for every 20 anions, and up to as many empty ones that are spread over fewer than ten atoms. Our DFT code is version 0.2.0, and VASP is version 6.6.1, in our patched build r10. PET-MAD gives forces in two ways, as the gradient of its energy and by a quicker direct prediction, which needn't agree with it. This cell was quenched with the gradient, and the glasses in the method's own check against measurements with the direct forces. The optical permittivity is from r²SCAN in VASP.", "check_against_measurements": {"summary": "Barriers for holes were compared with 18 photoemission values from three groups, mostly of simple oxides on GaN. A change of insulator within one group's values was 0.63 eV off, against 1.03 eV for predicting no change, but among the metal oxides alone it was hardly better than predicting no change. Barriers for electrons failed the same check (1.6 eV off, no better than no change), and oxynitrides, the interface's own dipole and the other properties are unchecked.", "properties": {"barrier for holes": {"bar": "missed, with an error in a change of 0.63 eV, where 0.5 was allowed and predicting no change gives 1.03", "least_change_taken_as_resolved": "0.65 eV"}}, "failed": {"barrier for electrons": "an error in a change of 1.63 eV, against a bar of 0.50 and 1.60 for predicting no change"}}, "known_limit": "Against 12 measured cases on GaN and SiC, ten of this method's conduction edges were within about 0.8 eV, as often high as low. MgO's was about 3 eV too low, and that of an oxide of Al and Ti 1.5 eV too high. So a change in the barrier for electrons between insulators was no better than predicting none.", "caveats": ["By our own rule, a cell is partly crystallised if its cations' strongest Bragg peak is over half a perfect crystal's. Glassy ones have 0.15 to 0.4 of it, and some lie between.", "The hybrid's gaps of these glasses can miss those of real films by about 2 eV either way. Silica's is 9.9 eV against a measured 8.9 (Afanas'ev and Stesmans, 2000), and MgO's barriers on GaN are 2.3 eV for holes and 0.1 for electrons, against a measured 1.2 and 2.8 (Supardan and colleagues, 2019)."], "quench_ps": 13.8, "partly_crystallised": false, "density_g_cm3": 2.948, "optical_permittivity_zz": 2.729, "gap_ev": {"r2scan": 4.416, "hse06": 5.488, "dielectric_dependent_pbe0": 7.387, "dielectric_dependent_pbe0_with_vibrations": 7.232}, "cations": {"Al": {"anions_around": 4.413, "median_bond_angstrom": 1.796}, "Ca": {"anions_around": 5.6, "median_bond_angstrom": 2.435}}, "largest_force_left_ev_angstrom": 0.036, "structure_from_learned_potential": {"lattice_angstrom": [[11.43, 0.0, 0.0], [0.0, 11.43, 0.0], [0.0, 0.0, 11.43]], "sites_fractional": [["O", 0.6996, 0.8795, 0.2188], ["O", 0.9753, 0.2871, 0.5079], ["O", 0.9774, 0.4719, 0.6274], ["O", 0.3402, 0.6506, 0.246], ["Al", 0.0803, 0.1768, 0.5581], ["Al", 0.0797, 0.4261, 0.5187], ["Al", 0.603, 0.1845, 0.1714], ["Al", 0.7101, 0.9482, 0.0824], ["O", 0.3608, 0.4031, 0.8441], ["O", 0.0141, 0.4534, 0.3774], ["Al", 0.9235, 0.8435, 0.9514], ["Al", 0.2593, 0.0625, 0.7167], ["Al", 0.7546, 0.5039, 0.315], ["O", 0.7242, 0.5594, 0.9756], ["O", 0.9271, 0.4502, 0.0599], ["O", 0.8875, 0.9118, 0.3938], ["O", 0.7315, 0.7676, 0.8163], ["Al", 0.4154, 0.3304, 0.9725], ["Al", 0.5656, 0.3986, 0.1523], ["Al", 0.8403, 0.3362, 0.1164], ["O", 0.4315, 0.8322, 0.8376], ["Al", 0.2367, 0.1484, 0.9623], ["Al", 0.9992, 0.5873, 0.3047], ["Al", 0.0042, 0.0072, 0.7638], ["O", 0.301, 0.1258, 0.2786], ["Al", 0.3425, 0.4403, 0.4877], ["Al", 0.2766, 0.5475, 0.8609], ["Al", 0.887, 0.2123, 0.8924], ["O", 0.7779, 0.5909, 0.6994], ["O", 0.8491, 0.6166, 0.2728], ["O", 0.2056, 0.5093, 0.4984], ["O", 0.9372, 0.6068, 0.8549], ["O", 0.0639, 0.2594, 0.2551], ["Al", 0.9723, 0.0597, 0.0512], ["O", 0.7376, 0.4624, 0.4578], ["Ca", 0.2332, 0.6849, 0.419], ["O", 0.0841, 0.8776, 0.5484], ["O", 0.979, 0.1091, 0.6527], ["Al", 0.8794, 0.581, 0.9948], ["Ca", 0.9103, 0.8126, 0.2157], ["O", 0.7653, 0.3397, 0.6435], ["O", 0.6044, 0.4234, 0.7926], ["O", 0.2548, 0.5549, 0.011], ["Al", 0.5245, 0.6454, 0.5191], ["Al", 0.4697, 0.4642, 0.7242], ["Al", 0.9588, 0.8075, 0.4895], ["Al", 0.145, 0.8059, 0.6899], ["O", 0.6018, 0.9923, 0.8162], ["Al", 0.4153, 0.8974, 0.5593], ["O", 0.3956, 0.0054, 0.6788], ["O", 0.2114, 0.0922, 0.5749], ["O", 0.5585, 0.9679, 0.5397], ["O", 0.0779, 0.0805, 0.4071], ["O", 0.8436, 0.1742, 0.3707], ["O", 0.4993, 0.4613, 0.0319], ["O", 0.4896, 0.7624, 0.6116], ["O", 0.974, 0.0364, 0.2081], ["O", 0.2563, 0.795, 0.0569], ["Al", 0.5751, 0.5964, 0.0165], ["O", 0.3728, 0.383, 0.63], ["Al", 0.2412, 0.6542, 0.1276], ["Al", 0.3004, 0.8434, 0.9157], ["Al", 0.8634, 0.738, 0.7203], ["O", 0.2423, 0.1881, 0.8059], ["O", 0.191, 0.9479, 0.233], ["O", 0.5998, 0.494, 0.2641], ["O", 0.4544, 0.9139, 0.2206], ["Al", 0.129, 0.1163, 0.2411], ["O", 0.2833, 0.7971, 0.6115], ["O", 0.9376, 0.8672, 0.7974], ["O", 0.8893, 0.7263, 0.0421], ["O", 0.1326, 0.1059, 0.076], ["O", 0.3752, 0.3427, 0.3803], ["O", 0.0343, 0.6961, 0.6753], ["Al", 0.6108, 0.1155, 0.9143], ["O", 0.5693, 0.5313, 0.6097], ["O", 0.1614, 0.4785, 0.7836], ["O", 0.9401, 0.3202, 0.806], ["Al", 0.4867, 0.616, 0.2916], ["Al", 0.5595, 0.8235, 0.1664], ["O", 0.8349, 0.7873, 0.5758], ["O", 0.5441, 0.6732, 0.1466], ["Al", 0.1819, 0.9354, 0.0796], ["O", 0.8411, 0.9621, 0.0163], ["O", 0.2308, 0.7398, 0.819], ["O", 0.277, 0.2815, 0.025], ["O", 0.8961, 0.2098, 0.0487], ["Ca", 0.694, 0.8624, 0.4376], ["Al", 0.2496, 0.3435, 0.7317], ["Al", 0.9279, 0.0516, 0.3521], ["O", 0.3805, 0.5897, 0.7497], ["Al", 0.5901, 0.8294, 0.8651], ["Al", 0.4133, 0.2287, 0.2971], ["Al", 0.0303, 0.555, 0.7456], ["Al", 0.5481, 0.0446, 0.6748], ["O", 0.1534, 0.9538, 0.7574], ["O", 0.5553, 0.6616, 0.8809], ["O", 0.6033, 0.8583, 0.0174], ["Al", 0.6928, 0.6096, 0.8268], ["Al", 0.3353, 0.9728, 0.284], ["O", 0.5791, 0.7064, 0.3874], ["O", 0.6372, 0.0816, 0.0663], ["Al", 0.3762, 0.7373, 0.7243], ["O", 0.5937, 0.1882, 0.6573], ["O", 0.0442, 0.9049, 0.0255], ["O", 0.4708, 0.2754, 0.155], ["Ca", 0.6826, 0.2425, 0.4672], ["O", 0.151, 0.3086, 0.6134], ["Al", 0.9458, 0.3064, 0.3492], ["Al", 0.7201, 0.4884, 0.6041], ["O", 0.7337, 0.1985, 0.8599], ["O", 0.029, 0.7133, 0.3892], ["O", 0.5619, 0.1702, 0.3186], ["Al", 0.9212, 0.3292, 0.6579], ["O", 0.3166, 0.9245, 0.4325], ["O", 0.8316, 0.3753, 0.2649], ["Al", 0.6634, 0.2876, 0.7524], ["Al", 0.1751, 0.9787, 0.4798], ["Ca", 0.1265, 0.4043, 0.1083], ["O", 0.6848, 0.3079, 0.117], ["O", 0.2793, 0.9936, 0.9615], ["O", 0.1092, 0.6013, 0.1952], ["O", 0.4984, 0.2144, 0.9154], ["O", 0.9814, 0.0897, 0.8903], ["O", 0.4166, 0.571, 0.4396]]}, "structure_after_r2scan": {"lattice_angstrom": [[11.227, 0.024, 0.163], [0.024, 11.326, 0.012], [0.163, 0.012, 11.633]], "sites_fractional": [["O", 0.702, 0.8799, 0.2125], ["O", 0.9813, 0.287, 0.502], ["O", 0.9728, 0.4668, 0.6279], ["O", 0.3393, 0.6408, 0.2454], ["Al", 0.0826, 0.1786, 0.554], ["Al", 0.0754, 0.4261, 0.5166], ["Al", 0.6036, 0.1797, 0.1736], ["Al", 0.7098, 0.9473, 0.0772], ["O", 0.3606, 0.4103, 0.841], ["O", 0.0132, 0.4562, 0.3779], ["Al", 0.9268, 0.843, 0.9497], ["Al", 0.2568, 0.0663, 0.7149], ["Al", 0.7529, 0.5029, 0.3173], ["O", 0.722, 0.5546, 0.9725], ["O", 0.9268, 0.453, 0.0593], ["O", 0.8861, 0.9094, 0.3925], ["O", 0.7254, 0.7624, 0.8122], ["Al", 0.4137, 0.3379, 0.9645], ["Al", 0.5613, 0.3942, 0.1545], ["Al", 0.8415, 0.3379, 0.1189], ["O", 0.4324, 0.8325, 0.8296], ["Al", 0.2373, 0.1494, 0.9588], ["Al", 0.9996, 0.59, 0.3063], ["Al", 0.9995, 0.0151, 0.7649], ["O", 0.2988, 0.1235, 0.2816], ["Al", 0.3452, 0.4365, 0.492], ["Al", 0.2716, 0.5587, 0.8565], ["Al", 0.8915, 0.2192, 0.8977], ["O", 0.7821, 0.5872, 0.7007], ["O", 0.8474, 0.6197, 0.2778], ["O", 0.2057, 0.5053, 0.497], ["O", 0.9382, 0.6113, 0.8572], ["O", 0.0659, 0.2595, 0.2538], ["Al", 0.9742, 0.0603, 0.0515], ["O", 0.7401, 0.4576, 0.4578], ["Ca", 0.2363, 0.6822, 0.421], ["O", 0.076, 0.8811, 0.5532], ["O", 0.9745, 0.1284, 0.6605], ["Al", 0.8765, 0.5828, 0.9932], ["Ca", 0.9096, 0.8116, 0.2127], ["O", 0.7707, 0.335, 0.6463], ["O", 0.6075, 0.4323, 0.7936], ["O", 0.2543, 0.5582, 0.0067], ["Al", 0.5293, 0.6421, 0.5152], ["Al", 0.4702, 0.4674, 0.722], ["Al", 0.9559, 0.8073, 0.4894], ["Al", 0.1378, 0.8081, 0.6917], ["O", 0.6023, 0.9935, 0.8181], ["Al", 0.4174, 0.9042, 0.5565], ["O", 0.3953, 0.0074, 0.6783], ["O", 0.211, 0.0911, 0.5739], ["O", 0.5632, 0.9769, 0.5416], ["O", 0.0771, 0.0772, 0.4073], ["O", 0.8419, 0.1752, 0.3751], ["O", 0.4957, 0.4578, 0.0367], ["O", 0.4903, 0.7652, 0.6001], ["O", 0.9717, 0.036, 0.2074], ["O", 0.2638, 0.7948, 0.0553], ["Al", 0.5727, 0.5937, 0.0178], ["O", 0.3739, 0.3835, 0.6324], ["Al", 0.2436, 0.6534, 0.1265], ["Al", 0.3007, 0.8419, 0.9127], ["Al", 0.8591, 0.7379, 0.7187], ["O", 0.2421, 0.1915, 0.805], ["O", 0.1906, 0.9454, 0.23], ["O", 0.598, 0.4874, 0.2659], ["O", 0.4539, 0.9068, 0.2221], ["Al", 0.1305, 0.1152, 0.2396], ["O", 0.2799, 0.8041, 0.613], ["O", 0.9347, 0.8716, 0.7971], ["O", 0.8816, 0.7292, 0.0414], ["O", 0.1363, 0.1044, 0.0769], ["O", 0.386, 0.3302, 0.3968], ["O", 0.0301, 0.6943, 0.675], ["Al", 0.6122, 0.1169, 0.9148], ["O", 0.5754, 0.5308, 0.6082], ["O", 0.1595, 0.4821, 0.7822], ["O", 0.9429, 0.3294, 0.8115], ["Al", 0.4881, 0.6116, 0.292], ["Al", 0.5625, 0.8191, 0.1655], ["O", 0.8297, 0.7877, 0.5767], ["O", 0.548, 0.6682, 0.1486], ["Al", 0.1857, 0.9357, 0.0787], ["O", 0.8433, 0.9663, 0.0114], ["O", 0.2266, 0.7399, 0.8195], ["O", 0.2766, 0.2833, 0.0202], ["O", 0.9001, 0.2118, 0.0507], ["Ca", 0.6916, 0.8631, 0.4367], ["Al", 0.2468, 0.3475, 0.7327], ["Al", 0.9262, 0.0508, 0.3508], ["O", 0.3795, 0.5945, 0.7417], ["Al", 0.5885, 0.8264, 0.8668], ["Al", 0.4162, 0.2211, 0.3046], ["Al", 0.0226, 0.5507, 0.7445], ["Al", 0.5495, 0.0463, 0.6797], ["O", 0.1488, 0.9582, 0.7548], ["O", 0.5484, 0.6581, 0.8863], ["O", 0.6024, 0.8554, 0.0166], ["Al", 0.6859, 0.5976, 0.8243], ["Al", 0.3335, 0.9694, 0.284], ["O", 0.5836, 0.7023, 0.3829], ["O", 0.6331, 0.0808, 0.0635], ["Al", 0.3769, 0.7424, 0.7169], ["O", 0.5919, 0.1923, 0.6657], ["O", 0.0478, 0.9029, 0.0239], ["O", 0.4686, 0.27, 0.1651], ["Ca", 0.674, 0.237, 0.4719], ["O", 0.1466, 0.3088, 0.6193], ["Al", 0.946, 0.3076, 0.3495], ["Al", 0.7321, 0.4849, 0.6026], ["O", 0.7383, 0.2004, 0.8615], ["O", 0.0332, 0.713, 0.3928], ["O", 0.5652, 0.1572, 0.319], ["Al", 0.9297, 0.3148, 0.664], ["O", 0.3177, 0.9246, 0.4318], ["O", 0.834, 0.3763, 0.2639], ["Al", 0.6652, 0.2902, 0.7574], ["Al", 0.1734, 0.9766, 0.482], ["Ca", 0.1263, 0.4067, 0.1047], ["O", 0.6856, 0.3053, 0.1197], ["O", 0.2813, 0.9937, 0.956], ["O", 0.1055, 0.6057, 0.1916], ["O", 0.5025, 0.2219, 0.9121], ["O", 0.9885, 0.0954, 0.8922], ["O", 0.419, 0.5679, 0.4401]]}, "run_times": ["r²SCAN and HSE06 on the channel's crystal in our DFT code (8 atoms): 8 s on 16 vCPUs (Intel Xeon).", "melt and quench of the insulator on the channel with PET-MAD, 10 runs (295 atoms): 1,305 to 1,521 s each on 16 vCPUs (AMD EPYC).", "r²SCAN relaxation of the stack in our DFT code, 10 runs (391 atoms): 175 to 639 s each on 16 vCPUs (AMD EPYC, Intel Xeon).", "melt, quench and vibrations of the glass with PET-MAD, on its energy's gradient, 6 runs (125 atoms): 2,494 to 4,776 s each on 4 vCPUs (AMD EPYC, Intel Xeon).", "r²SCAN relaxation of the glass in our DFT code, 6 runs (125 atoms): 129 to 292 s each on 16 vCPUs (AMD EPYC, Intel Xeon).", "levels of the glass in our DFT code, once with HSE06 and twice with dielectric-dependent PBE0, 6 runs (125 atoms): 138 to 217 s each on 16 vCPUs (AMD EPYC)."]}